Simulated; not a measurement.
{"formula": "BaCaMg2Rh", "space_group": "P4/mmm", "property": "Bader charges", "method": {"name": "r²SCAN, with Bader's analysis of the density", "program": "our DFT code", "known_error": "In our tests on over 100 crystals, our DFT code's and VASP's mean charges of an element differed by 0.01 e in the median, and by about 0.3 e at most, in perchlorates, where our DFT code's match a calculation with all the electrons."}, "notes": ["A Bader charge is not an oxidation state: in a salt it's usually smaller, and in an alloy it also counts how the atoms share the space.", "Our own script averages the atoms' charges, and gives any maximum of the density on a bond between two like atoms of a non-metal or metalloid to those atoms.", "Electrons between the atoms, as in an electride, count as an atom's unless the density has a maximum there."], "caution": "The crystal's structure or ground state is in some doubt; see the notes after the results.", "values": {"mean_charges_e": {"Ba": 0.92, "Ca": 1.14, "Mg": 0.99, "Rh": -4.03}, "mean_basin_volumes_Å3": {"Ba": 35.3, "Ca": 17.7, "Mg": 15.8, "Rh": 63.5}}, "structure": {"cell": {"a": 5.264, "c": 5.339}, "sites": [["Ba", "1a", 0, 0, 0], ["Ca", "1c", 0.5, 0.5, 0], ["Mg", "2e", 0, 0.5, 0.5], ["Rh", "1d", 0.5, 0.5, 0.5]], "relaxed_in": "r²SCAN", "starting_structure": "a calculated one from the Alexandria database"}, "ground_state": {"method": "r²SCAN", "program": "our DFT code", "energy_above_hull_meV_per_atom": 65, "magnetic_order": "antiferromagnetic"}, "notes_on_the_results": {"notes": ["The remaining notes are on the crystal's structure and ground state.", "Only some starts reach its moments, and DFT often gives such a metal moments that the real one lacks, so this one's may not be real."]}, "run_times": {"this_property": ["Our DFT code, r²SCAN single point with Bader charges, 2 runs (10 atoms, 320 k-points, spin-polarised): 28 to 35 s each on 16 vCPUs (AMD EPYC)."]}}